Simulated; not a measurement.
{"formula": "PdGa", "space_group": "P2_13", "property": "relaxed structure and ground state", "method": {"name": "rVV10", "program": "VASP 6.6.1", "in_general": "The crystal is relaxed with density functional theory in VASP, a plane-wave PAW code, using rVV10, a nonlocal van der Waals functional, with spin. DFT starts from a learned potential's guess (PET-MAD or PET-OMat) where that lies near the starting structure, and from the starting structure too where the guess goes far. A few collinear magnetic orders are tried wherever a moment survives, and the relaxation keeps the starting symmetry unless such an order lowers it. All this is at 0 K, for perfectly ordered crystals, without zero-point energy, spin–orbit coupling or a Hubbard U. VASP gives the energies, forces and stresses, and our own optimiser moves the atoms and the cell, with the stress corrected for the finite cutoff."}, "values": {"volume_Å3_per_atom": 15.69, "density_g_per_cm3": 9.32, "formation_energy_eV_per_atom": -0.577, "band_gap_eV": 0.0, "magnetic_order": "none"}, "structure": {"cell": {"a": 5.007}, "sites": [["Pd", "4a", 0.359, 0.359, 0.359], ["Ga", "4a", 0.6573, 0.6573, 0.6573]], "relaxed_in": "rVV10", "starting_structure": "a measured one from the Crystallography Open Database", "before_relaxation": {"space_group": "P2_13", "cell": {"a": 4.897}, "sites": [["Pd", "4a", 0.3576, 0.3576, 0.3576], ["Ga", "4a", 0.657, 0.657, 0.657]]}}, "measured": ["Measured at 295 K: a = 4.897 Å (Armbrüster et al., Zeitschrift für Kristallographie - New Crystal Structures 225, 617, 2010; COD 8103055). The relaxed volume is 6.9% larger. In the measured cell, the relaxed fractional coordinates put every atom within 0.02 Å of its measured place."], "notes_on_the_results": {"notes": ["Relaxed PdGa: space group P2_13, 8 atoms in the primitive cell, 15.69 Å³ per atom, 9.32 g/cm³", "Neighbours: Pd has 7 Ga (1 at 2.59, 3 at 2.63 and 3 at 2.78 Å) and 6 Pd at 3.07 Å. Ga has 7 Pd (1 at 2.59, 3 at 2.63 and 3 at 2.78 Å) and 6 Ga at 3.10 Å.", "Formation energy: −0.577 eV per atom, from fcc Pd (space group Fm-3m, ferromagnetic in rVV10, unlike the real metal) and α-Ga (space group Cmce).", "Magnetism: no moments. No lower state came from starting with parallel spins.", "Band gap (rVV10): none, so it is a metal. The density of states at the Fermi level, averaged over about 0.1 eV, is 0.34 per eV per atom."]}, "run_times": {"this_calculation": ["VASP, rVV10 single point, 4 runs (8 atoms): from 39 s (54 k-points, spin-polarised, light settings) to 59 s (250 k-points, spin-polarised, light settings) on 16 vCPUs, summing to 3.1 min.", "The learned potential PET-OMat, finite-difference Hessian to precondition DFT's relaxation (8 atoms): 9 s on 4 vCPUs (AMD EPYC).", "VASP, rVV10 relaxation (8 atoms, 250 k-points, 3 steps): 1.8 min on 16 vCPUs (Intel Xeon).", "VASP, rVV10 single point with band energies (8 atoms, 432 k-points, bands at 60 k-points): 67 s on 16 vCPUs (AMD EPYC).", "Together these used 96 vCPU-minutes."]}}